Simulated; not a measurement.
{"formula": "CsLiCoSe2", "space_group": "I-4m2", "property": "magnetic ordering temperature, exchange couplings and magnons", "method": {"name": "r²SCAN linear response, with a classical Monte Carlo", "program": "The DFT code and UppASD 6.0.2", "known_error": "On insulators it came within a fifth of the measured ordering temperature for 10 of 16 in our first test, but within a quarter for only 3 of 11 in a second, where it gave 0.5 to 5 times the measured one."}, "notes": ["The spins are turned slightly, with all the electrons free to relax, and the energy is mapped on E = −Σ J e·e over pairs of unit vectors, so a positive J favours parallel spins.", "The response is on a k-mesh of 90 points, with 112 empty bands and a smearing of 0.05 eV.", "The Curie–Weiss temperature is much rougher than an ordering temperature, and can have the wrong sign where couplings compete.", "A coupling's neighbours are the number of such pairs that an atom of its first site has, on average.", "With the same couplings, quantum spins S would have mean-field and Curie–Weiss temperatures (S + 1)/S times as large as these classical ones.", "The remaining notes are on the crystal's structure and ground state.", "Without a U, the gap in r²SCAN+rVV10 of a compound with moments on an open d shell can be several times too narrow.", "r²SCAN+rVV10 can choose the wrong magnetic order, or give one to a crystal that really has none."], "caution": "Some of these results are doubtful; see the notes after them.", "structure": {"cell": {"a": 4.143, "c": 14.417}, "sites": [["Cs", "2a", 0, 0, 0], ["Li", "2c", 0, 0.5, 0.25], ["Co", "2d", 0, 0.5, 0.75], ["Se", "4e", 0, 0, 0.3441]], "relaxed_in": "r²SCAN+rVV10", "starting_structure": "a calculated one from the Alexandria database"}, "values": {"neel_temperature_K": 123, "mean_field_temperature_K": 284, "curie_weiss_temperature_K": -272, "model_keeps_the_order": true, "magnon_bandwidth_meV": 54, "fastest_magnon_speed_km_per_s": 24, "mean_spins_with_what_they_induce_μB": {"Co": 2.8}, "chief_couplings": [{"pair": "Co–Co", "distance_Å": 4.14, "neighbours": 4, "spins": "opposed", "J_meV": -17.7}, {"pair": "Co–Co", "distance_Å": 5.86, "neighbours": 4, "spins": "parallel", "J_meV": 0.35}, {"pair": "Co–Co", "distance_Å": 7.78, "neighbours": 8, "spins": "half opposed", "J_meV": -0.16}]}, "ground_state": {"method": "r²SCAN+rVV10", "program": "dft", "energy_above_hull_meV_per_atom": 0, "magnetic_order": "antiferromagnetic"}, "notes_on_the_results": {"notes": ["In this calculation it is an insulator.", "All of one atom's couplings add up to: Co +73.4 meV. In such a sum each counts as positive where it favours this order. The model fades them out between 7 and 14 Å, and each sum is of the faded ones, though the chief couplings are given whole. In the model, parallel spins lie 72 meV per spin above this order, with the structure held.", "This order isn't quite stable in the model, but cooling it in UppASD finds nothing that is lower by a thousandth of its energy.", "In one direction its order has next to no stiffness, since its layers or chains are hardly coupled or since couplings cancel, and a lone layer or chain of such spins never quite orders. So the Monte Carlo's figure is only an estimate: the temperature at which the order spreads across the finite sample that was simulated, or across one of its layers. Whether and where the real crystal orders would depend on its anisotropy and on quantum fluctuations, which are left out.", "The magnons are from linear spin-wave theory without anisotropy. The long waves' speed in the slowest direction couldn't be settled."]}, "run_times": {"this_property": ["r²SCAN single point (10 atoms, 75 k-points, spin-polarised, light settings): 34 s on 4 vCPUs (Intel Xeon).", "r²SCAN single point with exchange couplings (10 atoms, 90 k-points, spin-polarised): 2.8 min on 16 vCPUs (Intel Xeon).", "UppASD, classical Heisenberg Monte Carlo temperature scan with the model's ground state and spin waves (2 spins and 84 couplings per cell, supercells of some thousands of spins): 31 s on 16 vCPUs (AMD EPYC).", "Together these used 55 vCPU-minutes."]}}